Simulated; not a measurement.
{"film": "amorphous In–W oxide (In:W = 5:1)", "atoms_in_a_cell": {"In": 50, "W": 10, "O": 105}, "method": "Plane-wave PAW calculations in our DFT code, on periodic amorphous cells of 52 to 72 metal atoms, which a learned potential quenched and r²SCAN relaxed. The other methods are single points there, and the nuclei are at rest. DD-PBE0 has 1/ε∞ of exact exchange, and HISS is a double range-separated hybrid. DD-RSH-CAM has Thomas and Fermi's range here, counting any filled outer d shells, which isn't fitted to ε(q) as the published method's is. In the gaps that share is 0.258 and that range 1.25 Å⁻¹, while for ε∞ DD-PBE0's share is 1.11 over r²SCAN's ε∞ of the cell. The structures are from the one k-point (¼, ¼, ¼), and the levels and masses from a 2×2×2 mesh that includes Γ. Permittivities are by perturbation theory, with the field on a shifted 2×2×2 mesh in r²SCAN, and at that one k-point in DD-PBE0, which lowered a hybrid's ε∞ by 1% in a cell of InGaZnO₄. The middle of the smooth cutoff is at 540 eV, or 510 in the hybrids and 570 in TASK, and the ageing's trials were at 330.", "film's_making": "The film is modelled by 6 cubic and periodic cells of 165 atoms, with no surface and no hydrogen of their own. They're fully oxidised (In at +3, W at +6), so no cation dopes them, and they have no carriers. A learned potential cooled each from a melt, at 30 K/ps from 1,900 to 700 K, at no pressure. Its cations began mixed at random, and cells so small can't show whether they would separate. r²SCAN relaxed the cells to zero pressure, though a cube keeps a shear stress, mostly of 1 to 2 GPa, and aged them: it put a vacancy (neutral, and +2) or a proton at each O, or a hydride beside each metal atom, relaxed, undid that and relaxed again, and kept forms that were over 0.04 eV lower with no O–O or metal–metal bond. A wider search can still find lower ones. A sputtered or ALD film isn't made so, and its structure may differ.", "definitions": "The gap is from the highest filled level to the lowest empty one. The former is a localised tail state, so it isn't a Tauc gap. An edge's zero is the electrostatic potential within 0.5 Å of the O nuclei, less the free atom's, as a mean. It depends on the PAW datasets, so only changes between films in one method mean anything. Those aren't band offsets, since the zero moves with O's neighbours, as a core level does. The mass is the mean of three at the conduction band's minimum, with no carriers. The ions' part is harmonic and at fixed strain, and one soft mode can raise it greatly, so a film's is its cells' median. A metal atom is bonded to each O within 2.65 Å for In and 2.55 Å for W. The number of atoms that a state is spread over is the inverse of the sum of their shares' squares. Bragg strength is the mean of the three largest |⟨exp(ik·r)⟩|², and crystal-like atoms are counted by Steinhardt's q₆, each for the more ordered of the cations and the anions. A cell that passed 0.35 or 25% was dropped.", "known_errors": "The following tests are of the same methods in amorphous In–Ga–Zn oxides, and not in this film. In one cell of InGaZnO₄, Γ alone gave gaps within 0.05 eV (1.1%) of this mesh's in r²SCAN, TASK, HSE06, PBE0, DD-RSH-CAM and G₀W₀, and finer meshes raised r²SCAN's ε∞ by 0.4%. G₀W₀'s gap there, at Γ, was 21% wider from HSE06 than from r²SCAN. Before any ageing, eight cells of InGaZnO₄ that were three times as large had mean gaps at Γ 11 ± 4% narrower in r²SCAN and 7 ± 2% in HSE06 than eight of 168 atoms (with standard errors). So the gap isn't converged in size, probably since a larger cell holds a deeper tail state. In r²SCAN those cells were 1.3 ± 0.8% denser, and their mean bonds 0.1 to 0.2% longer. For ten cells drawn at random across the films, r²SCAN in VASP (at 600 eV, with its own PAW datasets) gave gaps at Γ 1.2 to 2.7% narrower than our DFT code's, and pressures of 0.8 to 1.1 GPa, which our DFT code's stiffnesses turn into 0.8 to 1.2% more volume. With harder datasets, at 750 eV and Γ alone, one of them had −0.6 GPa.", "lab_check": "Measured amorphous oxides with Sn, Si or Mg were compared with the nearest of our films, or with a mean of two. Films with W, Al, Hf or any other added cation weren't checked, nor were any masses, edges or permittivities. Four densities, of In–Si and In–Sn oxides, were 7.2% off in r²SCAN (root mean square), and their changes by 60% of the measured ones, which misses our bars of 5 and 50%. In–Si's three were 5 to 9% too high and In–Sn's 4% too low, but they were measured in different ways. With no bar set, ours were 16 and 21% denser than an ALD Sn–Zn oxide and SnO₂ from solution. The peaks of nine In–O, Sn–O and Zn–O bond lengths were 0.8% off (root mean square), within our bar of 2%. Against six measured gaps of oxides with Sn or Mg, HSE06's were 17 to 45% too narrow (31% on average), which misses our bar of 15%, r²SCAN's 63% and TASK's 36%, while DD-RSH-CAM's were on average 18% too wide. HISS's and DD-PBE0's were 12 and 15% off, either way (root mean squares). No method gave the changes from film to film better than guessing none, though the papers' ways of reading a gap differ by about as much as their films do. A measured gap is an extrapolated onset, which leaves out the tail states that set these.", "network_in_r²SCAN": {"percent_of_atoms_by_their_number_of_bonds": {"In": {"4": 4, "5": 41, "6": 53, "7": 2}, "W": {"4": 10, "5": 38, "6": 52}, "O": {"1": 0, "2": 18, "3": 47, "4": 34}}, "bonds'_quartiles_Å": {"In–O": [2.101, 2.157, 2.229], "W–O": [1.795, 1.869, 1.968]}, "percent_of_linked_polyhedra_that_share": {"a corner": 69, "an edge": 30, "a face": 1}, "radius_of_a_cell's_widest_void_to_the_nuclei_Å": 2.7, "Bragg_strength": 0.19, "percent_of_crystal-like_atoms": 2, "mean_Bader_charges_e": {"In": 1.96, "W": 3.07, "O": -1.22}}, "edge_states_in_HSE06": {"highest_filled": {"atoms_that_it_is_spread_over": 6, "percent_on": {"In": 5, "W": 0, "O": 95}}, "lowest_empty": {"atoms_that_it_is_spread_over": 131, "percent_on": {"In": 43, "W": 2, "O": 55}}}, "warnings_on_these_values": ["permittivities: soft_polar_mode (in 6 of 6 cells)", "DD-PBE0's ε∞: coarse_field_mesh (in 6 of 6 cells)"], "values": {"gap, in eV": {"mean": {"r²SCAN": 1.81, "TASK": 2.76, "HSE06": 2.8, "HISS": 3.72, "DD-PBE0": 3.59, "DD-RSH-CAM": 4.32}, "standard_deviation_over_cells": {"r²SCAN": 0.1, "TASK": 0.11, "HSE06": 0.1, "HISS": 0.11, "DD-PBE0": 0.1, "DD-RSH-CAM": 0.1}}, "valence edge against a reference at the O atoms, in eV": {"mean": {"r²SCAN": -10.25, "TASK": -10.77, "HSE06": -10.97, "HISS": -12.0, "DD-PBE0": -11.44, "DD-RSH-CAM": -12.16}, "standard_deviation_over_cells": {"r²SCAN": 0.05, "TASK": 0.05, "HSE06": 0.05, "HISS": 0.04, "DD-PBE0": 0.05, "DD-RSH-CAM": 0.03}}, "conduction edge against a reference at the O atoms, in eV": {"mean": {"r²SCAN": -8.44, "TASK": -8.01, "HSE06": -8.17, "HISS": -8.28, "DD-PBE0": -7.85, "DD-RSH-CAM": -7.84}, "standard_deviation_over_cells": {"r²SCAN": 0.06, "TASK": 0.08, "HSE06": 0.07, "HISS": 0.07, "DD-PBE0": 0.07, "DD-RSH-CAM": 0.07}}, "electron's effective mass, in m₀": {"mean": {"r²SCAN": 0.343, "TASK": 0.419, "HSE06": 0.353}, "standard_deviation_over_cells": {"r²SCAN": 0.007, "TASK": 0.013, "HSE06": 0.006}}, "optical permittivity ε∞": {"mean": {"r²SCAN": 4.26, "DD-PBE0": 3.88}, "standard_deviation_over_cells": {"r²SCAN": 0.05, "DD-PBE0": 0.05}}, "ions' part of the static permittivity": {"median": {"r²SCAN": 11.2}, "standard_deviation_over_cells": {"r²SCAN": 0.8}}, "density, in g/cm³": {"mean": {"r²SCAN": 6.73}, "standard_deviation_over_cells": {"r²SCAN": 0.09}}, "mean In–O bond, in Å": {"mean": {"r²SCAN": 2.179}, "standard_deviation_over_cells": {"r²SCAN": 0.004}}, "mean W–O bond, in Å": {"mean": {"r²SCAN": 1.914}, "standard_deviation_over_cells": {"r²SCAN": 0.01}}, "mean number of bonds of In": {"mean": {"r²SCAN": 5.53}, "standard_deviation_over_cells": {"r²SCAN": 0.05}}, "mean number of bonds of W": {"mean": {"r²SCAN": 5.42}, "standard_deviation_over_cells": {"r²SCAN": 0.12}}, "mean number of bonds of O": {"mean": {"r²SCAN": 3.15}, "standard_deviation_over_cells": {"r²SCAN": 0.02}}}, "ageing_in_r²SCAN": {"trials": 4856, "distinct_lower_forms_found,_summed_over_their_rounds": 43, "lower_forms_taken": 13, "each_cell's_fall_in_energy_eV": [0.58, 2.18, 0.26, 0.75, 0.38, 0.64], "like_trials_afterwards_at_random_sites": 144, "falls_of_over_0.04_eV_in_those": []}, "note_on_the_runs": "A run of the ageing, or of its test, holds up to about 50 relaxations, of which only the longest gives the steps and atoms below. A figure in a warning there is one run's.", "run_times": ["anneals by molecular dynamics, and relaxations with a learned potential, and not DFT, 3 runs (165 atoms): 51 to 385 s each on one shared H100.", "r²SCAN relaxation of the atoms and the volume, in our DFT code, 18 runs (165 atoms): 29 to 96 s each on 16 vCPUs (AMD EPYC, Intel Xeon).", "rough r²SCAN relaxations that age the cell, in our DFT code, 1622 runs (164 to 166 atoms): 132 to 5,122 s each on 8 vCPUs (AMD EPYC, Intel Xeon).", "rough r²SCAN relaxations that age the cell, in our DFT code (166 atoms): 2,230 s on 4 vCPUs (Intel Xeon).", "r²SCAN relaxations of the ageing's lower forms, in our DFT code, 12 runs (165 atoms): 42 to 269 s each on 16 vCPUs (AMD EPYC, Intel Xeon).", "permittivities by perturbation theory, in r²SCAN and then DD-PBE0, in our DFT code, 6 runs (165 atoms): 93 to 115 s each on one H100.", "single points in r²SCAN, TASK, HSE06, HISS, DD-PBE0, DD-RSH-CAM, with the search for lower states, in our DFT code, 6 runs (165 atoms): 209 to 286 s each on one H100.", "effective masses by perturbation theory, in r²SCAN, TASK and HSE06, in our DFT code, 6 runs (165 atoms): 24 to 35 s each on one H100.", "r²SCAN relaxations that test the cell's ageing, in our DFT code, 6 runs (164 to 166 atoms): 1,834 to 3,638 s each on 16 vCPUs (Intel Xeon)."]}